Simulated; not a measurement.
{"step": "Ni(CH2CHCH2)(Cp)* → Ni(CH2CHCH2)* + (Cp)*", "covered_by": "Cl*, 4 in the cell, or 3.8 a nm²", "abbreviations": {"Cp": "cyclopentadienyl, C5H5"}, "face": "δ-Ni₂Si(100)", "about": "Part of a network of reactions for the thermal atomic layer deposition of Ni2Si on itself. The slab was cut from the crystal at rev-vdW-DF2's lattice (a = 5.016, b = 3.715, c = 7.040 Å), and is 6.9 Å thick, with its lowest 44% of atoms held and Ni outermost. In rev-vdW-DF2 it had the lowest surface energy, by only 1 to 3%, of 57 endings of 9 low-index faces that aren't polar, each in its smallest cell, at chemical potentials midway between those of the film's equilibria with its two neighbouring solids. In rev-vdW-DF2's tests of this slab with Cl, CO and an adatom, a finer k-mesh than the energies' moved an energy of adsorption by up to 0.007 eV (0.5%), a wider cell (where the site was the same) by 0.009 eV (0.7%), and more held layers by 0.07 eV (5.0%), where the percentages are of those energies' mean size. The film is taken to be this form of the crystal, though it may grow in another, or be amorphous.", "method": "Plane-wave PAW DFT in our DFT code. rev-vdW-DF2 made the structures and vibrations, from starts that learned potentials proposed, and r²SCAN+rVV10, optB88-vdW and RPBE are single points on those structures. optB88-vdW is close kin to rev-vdW-DF2, so their agreement shows little. RPBE has no dispersion, so it binds large fragments too weakly, to the slab and to each other. A star marks what is adsorbed. Energies are electronic, with no zero-point energy unless they say so. PET-MAD ran with D3 dispersion. The slab is Ni48Si24, with its lowest 32 atoms held, in a cell of 1.05 nm² by 22.5 Å, with a dipole correction. Its k-mesh is 2×2 shifted for structures and 3×3 for energies, which are extrapolated from a Gaussian smearing of 0.2 eV. Each energy had a search for lower electronic states. rev-vdW-DF2's also tested for a magnet, and the other methods have spin only where it found one. In a bond or a structure the slab's atoms are marked (s) and the layer's (l), and z is from the slab's highest atom under the layer alone. Atoms count as bonded within 1.22 times the sum of their covalent radii plus 0.1 Å, and hollows of different stacking aren't told apart. Wavenumbers are with the slab held still, so by the reduced mass the stretch of a bond to one of its atoms is too low, by up to about half where that atom is much the lighter. The layer is held still too, so the stretch of a heavy atom's bond to one of its light atoms can be several times too low. The layer's copies are spectators, and whatever the equation names is added to them. Every structure has that same count, which stay whole on the slab but are arranged anew, and its energy is taken against the layer alone, as its own search arranged it, which needn't be the lowest way. What is added can squeeze the spectators into the rest of a small cell, which can cost more than on a wide face at this coverage. Only a metal atom that is added, bare or in a complex, may bond to spectators, and not if one of its ligands is their like. Any other bond to one counts as another species, and so as another step. Whether such a layer would form, or last at a process's temperature, isn't tested here. Each reactant and product is at its lowest found, in a cell of its own with the whole layer. But Ni(CH2CHCH2)(Cp)* was sought by landing the free molecule, so a lower form may lie behind a barrier. A path may pass through such a form, and the values still count from the given one.", "the_layer_alone_in_rev-vdW-DF2": {"copies_by_their_bonds": {"Cl to 2 Ni": 4}}, "search": "The learned potential PET-MAD began 32 scans, tried tops in 112 further arrangements of the spectators, and refined the lowest. DFT tried 4 of its lowest paths, and a lower one may exist. Moves between sites, of the spectators too, are taken to be faster than the step.", "known_errors": ["Against 15 barriers of small molecules on Ru, Rh, Ir and NiAl, derived from measurements (three are those of functionals that match molecular beams, one of them RPBE), the mean absolute error was 0.41 eV (46% of the mean size) in rev-vdW-DF2, 0.50 (55%) in r²SCAN+rVV10, 0.35 (39%) in optB88-vdW and 0.16 (18%) in RPBE. On average rev-vdW-DF2 put the 7 from the gas 0.56 eV (77%) too low, the 5 splittings on the surface 0.29 eV (31%) too low and the 3 recombinations 0.28 eV (22%) too high. In rev-vdW-DF2, 29 differences between them of over 0.2 eV (0.87 on average) were 58% off, and 86% had the right sign. So rev-vdW-DF2 missed our pass mark (0.2 eV and 25%, with differences under 50% off and 85% right in sign). RPBE met it. Trends between faces are barely tested. No measured case had a halogen, a precursor or a large ligand, or was on Mo or a silicide.", "In all 26 whole reactions that were checked against tabulated enthalpies (of metal halides, carbonyls and RuO₄), all four methods put the way from the gaseous precursor to the film too far uphill, by a mean 1.6 to 1.9 eV a molecule (47% to 57% of the mean size). Their spread doesn't show this error, and how it's shared among the steps is unknown.", "That check is of clean faces. Among spectators only two values were checked, water's binding among O on Ru and CO's barrier to burning among O on Rh (with 0.44 of a layer, against the measured 0.5), and the mean absolute error was 0.18 eV (20% of the mean size) in rev-vdW-DF2, 0.33 (37%) in r²SCAN+rVV10, 0.18 (21%) in optB88-vdW and 0.27 (30%) in RPBE. These are too few for a pass.", "A lower arrangement may exist. A fragment that is no step's reactant has seldom had such a start.", "Of 161 random states and tops on covered faces, a search twice as long from another seed found one lower by over 0.1 eV for 29 (18%), by 1.12 eV at most, and only a higher one for 25. It found one for 1 of the 2 that had none.", "In 14 random cases with no spin in the narrower cells, VASP's r²SCAN+rVV10 gave the saddles' heights over their two ends within 0.008 eV of this program's on average (1.0% of their mean size), and 0.04 eV at worst."], "outcome": "The top is a saddle that was converged on DFT's forces, with a negative curvature along its mode. DFT relaxations from its two sides gave the structures before and after it. Those could stop at 0.05 eV/Å, so either may be a shelf and no true minimum. It's the highest point of a path of several stages, not all of which DFT followed.", "top_above_the_reactants_eV": {"covered": {"rev-vdW-DF2": 0.49, "r²SCAN+rVV10": 0.53, "optB88-vdW": 0.41, "RPBE": 0.31, "range": "0.22 eV, 51% of their mean size (0.12 eV without RPBE)"}, "clean": {"rev-vdW-DF2": 0.27, "r²SCAN+rVV10": 0.26, "optB88-vdW": 0.28, "RPBE": 0.19}}, "top_above_the_free_molecule_eV": {"covered": {"rev-vdW-DF2": -1.84, "r²SCAN+rVV10": -2.2, "optB88-vdW": -1.88, "RPBE": 0.58, "range": "2.78 eV, 171% of their mean size (0.36 eV without RPBE)", "signs": "differ, but only by RPBE's"}, "clean": {"rev-vdW-DF2": -2.98, "r²SCAN+rVV10": -3.3, "optB88-vdW": -2.82, "RPBE": -1.1}}, "rise_of_the_top_from_the_clean_face_eV": {"rev-vdW-DF2": 1.14, "r²SCAN+rVV10": 1.1, "optB88-vdW": 0.94, "RPBE": 1.68, "range": "0.74 eV, 61% of their mean size (0.20 eV without RPBE)", "signs": "agree"}, "entrance": "PET-MAD pressed the molecule through the layer onto the slab and lifted it off in several ways, and DFT relaxed only the highest point of the lowest one or two, with the height of its centre held and springs that keep its bonds from stretching far, which can raise it. A point whose layer then moved by over 0.8 Å is passed over, so the easiest way in may be lower. It lay 3.0 Å from the slab, and at -0.37 eV against the free molecule in rev-vdW-DF2. So no clear barrier over the gas was seen, but the potential may hide one further in.", "rates": {"about": "By transition-state theory, at kT/h over the highest in free energy of the top and the two sides, with no tunnelling, diffusion or count of equivalent paths. Where two fragments meet, a constant is per site, and is to be multiplied by both coverages. The adsorbate's atoms vibrate harmonically on a rigid slab, with imaginary modes and those under 50 cm⁻¹ raised to that, which understates the entropy of what is loosely bound. They leave out the layer's own vibrations and the entropy of its arrangements. The products apart have no energy here, so no rise to them is counted.", "°C": [200, 300, 400], "forward": {"rev-vdW-DF2_zero_point_change_to_the_top_eV": 0.0, "rev-vdW-DF2_prefactor_over_the_top_at_300_°C_per_s": "1.7e+13", "log10_rate_constant_per_s": {"rev-vdW-DF2": [8.0, 8.9, 9.6], "r²SCAN+rVV10": [7.6, 8.6, 9.3], "optB88-vdW": [8.8, 9.6, 10.2], "RPBE": [9.8, 10.5, 10.9], "range": [2.2, 1.9, 1.6], "range_without_RPBE": [1.2, 1.0, 0.9]}}, "from_the_gas": {"about": "Of an ideal gas that is trapped at every collision, and then either leaves or takes this step, on 15 sites a nm². It assumes a free way to where the path begins, which may be a ready hole in the layer, so the real chance may be orders of magnitude lower.", "collisions_per_site_and_s_at_10_Pa": [6300.0, 5700.0, 5300.0], "log10_chance_per_collision_if_the_way_in_is_free": {"rev-vdW-DF2": [0.0, 0.0, 0.0], "r²SCAN+rVV10": [0.0, 0.0, 0.0], "optB88-vdW": [0.0, 0.0, 0.0], "RPBE": [-12.8, -11.6, -10.7], "range": [12.8, 11.6, 10.7], "range_without_RPBE": [0.0, 0.0, 0.0]}}}, "in_rev-vdW-DF2": {"apart": {"Ni(CH2CHCH2)(Cp)*": "Ni to 3 Ni and 2 Si; C to 1 Ni (×5)"}, "along_the_path": {"before": {"eV_against_the_top_on_the_structures_mesh": -0.23, "parting_Ni1–C16_Å": 2.08, "bonded": "Ni to 2 Ni and 2 Si; C to 1 Ni (×4)"}, "top": {"eV_against_the_top_on_the_structures_mesh": 0.0, "parting_Ni1–C16_Å": 2.42, "bonded": "Ni to 4 Ni and 2 Si; C to 1 Ni (×4)"}, "after": {"eV_against_the_top_on_the_structures_mesh": -0.55, "parting_Ni1–C16_Å": 3.51, "bonded": "Ni to 4 Ni and 3 Si; C to 1 Ni (×6)"}}, "at_the_top": {"bonds_to_the_slab_Å": {"Ni1–Si(s)": [2.27, 2.41], "Ni1–Ni(s)": [2.59, 2.6, 2.72, 2.74], "C2–Ni(s)": [2.0], "C10–Ni(s)": [2.23], "C12–Ni(s)": [2.05], "C14–Ni(s)": [2.14]}, "own_bonds_Å": {"Ni1–C5": 2.17, "C2–C5": 1.46, "Ni1–C7": 2.1, "C5–C7": 1.41, "C10–C12": 1.44, "C12–C14": 1.42, "C14–C16": 1.45, "C10–C18": 1.41, "C16–C18": 1.43}, "bader_charge_e": -0.25, "bader_charges_e": {"Ni1": 0.12, "C2": -0.17, "C5": -0.1, "C7": -0.14, "C10": -0.1, "C12": -0.11, "C14": -0.11, "C16": -0.12, "C18": -0.09}, "work_function_eV": {"the_layer_alone": 5.83, "with_it": 4.68}, "wavenumbers_cm-1": "54i 72 83 110 129 146 156 178 194 218 269 275 324 366 438 462 560 568 670 685 708 763 793 803 816 829 867 881 896 926 968 975 1003 1019 1034 1047 1100 1170 1229 1238 1302 1329 1381 1393 1405 1415 1482 2944 2997 3031 3058 3105 3123 3131 3161 3172 3201", "to_the_nearest_spectators_Å": ["H11–Cl(l) 2.47", "H9–Cl(l) 2.49", "H19–Cl(l) 2.68"], "structure_Å": "Ni1 0.00 0.00 0.53; C2 0.10 -2.92 1.65; H3 -0.69 -3.59 2.01; H4 1.10 -3.31 1.86; C5 -0.05 -1.53 2.07; H6 0.83 -1.12 2.58; C7 -1.25 -0.79 2.02; H8 -1.44 0.05 2.68; H9 -2.16 -1.30 1.69; C10 2.09 3.28 2.09; H11 3.02 3.83 2.05; C12 0.76 3.83 2.15; H13 0.52 4.89 2.21; C14 -0.15 2.75 2.24; H15 -1.23 2.83 2.37; C16 0.62 1.52 2.32; H17 0.29 0.65 2.89; C18 2.00 1.87 2.23; H19 2.84 1.19 2.36; Ni(s) -0.36 -0.66 -1.95; Ni(s) 1.31 1.17 -1.38; Si(s) -0.92 1.64 -0.74; Si(s) 1.80 -0.99 -0.72; Ni(s) -2.44 -0.08 -0.72; Ni(s) 0.17 -2.57 -0.32; Ni(s) 0.78 2.92 0.32; Cl(l) 3.06 6.18 1.28; Cl(l) -3.27 -3.52 1.54; Cl(l) 4.62 -0.64 1.58"}}, "notes": ["In RPBE the reactant lies above the free molecule at this structure, so barriers and rates from that state mean little there."], "doubts": ["Some of these results are doubtful; see the notes after them."], "notes_on_the_results": {"doubts": ["Ni(CH2CHCH2)(Cp)* on the clean face has a ring that lies on the slab, and holds its Ni by only one carbon, so it's well on the way to splitting."]}, "run_times": ["a search for a fragment's layers with the learned potential PET-MAD (86 atoms): 2,637 s on 16 vCPUs (AMD EPYC).", "anneals by molecular dynamics, and relaxations with a learned potential, and not DFT (76 atoms): 94 s on one shared H100.", "relaxations with a learned potential, and not DFT (76 atoms): 1 s on one shared H100.", "rev-vdW-DF2 relaxation of a slab in our DFT code, 5 runs (76 atoms): 39 to 86 s each on 16 vCPUs (AMD EPYC).", "rev-vdW-DF2 single point on a slab in our DFT code, with a search for lower electronic states, 3 runs (76 to 95 atoms): 18 to 317 s each on 16 vCPUs (AMD EPYC).", "a search for a fragment's poses with the learned potential PET-MAD (91 atoms): 1,487 s on 16 vCPUs (AMD EPYC).", "a search for a step's saddles with the learned potential PET-MAD, 2 runs (91 to 95 atoms): 764 to 1,935 s each on 16 vCPUs (AMD EPYC, Intel Xeon).", "a search for a fragment's poses among spectators with the learned potential PET-MAD (95 atoms): 1,187 s on 16 vCPUs (AMD EPYC).", "rev-vdW-DF2 search for a saddle and its ends in our DFT code, with the learned potential PET-MAD choosing the steps (95 atoms): 3,254 s on 16 vCPUs (Intel Xeon).", "r²SCAN+rVV10 single point on a slab in our DFT code, with a search for lower electronic states, 2 runs (76 to 95 atoms): 128 to 155 s each on 16 vCPUs (AMD EPYC).", "optB88-vdW single point on a slab in our DFT code, with a search for lower electronic states, 2 runs (76 to 95 atoms): 44 to 67 s each on 16 vCPUs (AMD EPYC).", "RPBE single point on a slab in our DFT code, with a search for lower electronic states, 2 runs (76 to 95 atoms): 44 to 50 s each on 16 vCPUs (AMD EPYC, Intel Xeon).", "rev-vdW-DF2 force constants of an adsorbate by finite differences in our DFT code, 4 runs (95 atoms): 357 to 657 s each on 16 vCPUs (AMD EPYC)."]}